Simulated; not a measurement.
{"formula": "PbBeSiO4", "space_group": "Cm", "property": "orbital make-up of the electronic states", "method": {"name": "r²SCAN, with Löwdin's projections of the states", "program": "our DFT code", "known_error": "In our tests on 61 crystals, our DFT code and VASP agreed within 0.05 eV on a centre and 1 point on a share nine times in ten, but another choice of orbitals often changes a share by 10 to 60% of itself, and typically moves a centre by 0.1 eV, or by 0.3 for an early metal's d and 0.7 for a metal's p."}, "notes": ["Our DFT code projects the states on free atoms' orbitals, made orthogonal by Löwdin's method, and our own script averages over energy, so counts and shares are approximate.", "A shell's centre is the mean energy of the middle 80% of its filled states, over all its element's atoms, and its marks are the means around their 10% and 90% points. Its count includes its share of the bonds, so a formally empty shell has one too.", "What a shell has below the lowest energy that is counted, as in the 2s bands of N, O and F, is left out, so its count can be short.", "Energies are from the valence-band top, and states are counted down to −12 eV, or −17 for Pb 6s. A shell may have gaps between its marks, so its centre is a mean and needn't be a level. Weight in a distant band can pull a mark far out, and the centre too.", "The shares of the highest filled and the lowest empty state are means over any states that are degenerate with them. Those within 0.3 eV can differ, since a flatter band nearby can outweigh that state.", "The rest of the states lies in shells that aren't named, such as most elements' outer s, or in no orbital, as between the atoms.", "These states are calculated without spin–orbit coupling, which would split Pb 6p.", "The remaining notes are on the crystal's structure and ground state.", "The gap in r²SCAN is typically 20 to 30% too narrow, by our tests.", "With spin–orbit coupling a gap in r²SCAN is usually too narrow, so it needn't be nearer the real one than the gap without."], "caution": "The crystal's structure or ground state is in some doubt; see the notes after the results.", "structure": {"cell": {"a": 8.51, "b": 5.195, "c": 4.833, "beta": 123.51}, "sites": [["Pb", "2a", 0, 0, 0], ["Be", "2a", 0.2539, 0, 0.73], ["Si", "2a", 0.501, 0, 0.4768], ["O", "2a", 0.3035, 0, 0.1064], ["O", "2a", 0.4515, 0, 0.7567], ["O", "4b", 0.1215, 0.2442, 0.5128]], "relaxed_in": "r²SCAN", "starting_structure": "a calculated one, made by putting other elements into a structure from the Materials Project or the Crystallography Open Database and relaxing it with the learned potential PET-OMat"}, "values": {"filled_shells": {"Pb 6s": {"electrons_per_atom": 1.8, "centre_eV": -4.95, "lower_mark_eV": -7.5, "upper_mark_eV": -0.4}, "Pb 6p": {"electrons_per_atom": 0.8, "centre_eV": -2.78, "lower_mark_eV": -4.9, "upper_mark_eV": -0.8}, "Si 3p": {"electrons_per_atom": 0.9, "centre_eV": -4.37, "lower_mark_eV": -6.0, "upper_mark_eV": -2.1}, "O 2p": {"electrons_per_atom": 5.1, "centre_eV": -2.75, "lower_mark_eV": -6.0, "upper_mark_eV": -0.7}}, "shares_within_0.3_eV_of_the_valence_band_top_percent": {"O 2p": 78, "Pb 6s": 16, "Pb 6p": 3, "the rest": 2}, "shares_within_0.3_eV_of_the_conduction_band_bottom_percent": {"Pb 6p": 71, "O 2p": 10, "Si 3p": 2, "Pb 6s": 1, "the rest": 16}, "shares_of_the_highest_filled_state_percent": {"O 2p": 72, "Pb 6s": 21, "Pb 6p": 3, "the rest": 3}, "shares_of_the_lowest_empty_state_percent": {"Pb 6p": 70, "O 2p": 12, "the rest": 17}}, "ground_state": {"method": "r²SCAN", "program": "our DFT code", "energy_above_hull_meV_per_atom": 15, "magnetic_order": "none"}, "notes_on_the_results": {"notes": ["The remaining notes are on the crystal's structure and ground state.", "The crystal lies 15 meV per atom above another structure of this formula, one from our own calculations in space group Cc."]}, "run_times": {"this_property": ["Our DFT code, r²SCAN single point with density of states (7 atoms, 6×6×6 k-mesh, 2,366-point k-mesh for the density of states): 21 s on 16 vCPUs (Intel Xeon)."]}}